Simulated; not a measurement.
{"formula": "SnS", "space_group": "P-1", "property": "lattice thermal conductivity", "of": {"temperature_K": 600}, "method": {"name": "the phonons' Boltzmann equation with three-phonon, four-phonon and isotope scattering, and wave-like tunnelling between branches, on forces from r²SCAN+rVV10", "program": "The DFT code, phono3py 4.13 and FourPhonon 1.3, with our own scripts for the force constants", "known_error": "In our tests near 300 K, some in PBEsol, crystals that were too anharmonic for this method or had imaginary modes came out at 0.3 to 4 times the measured value."}, "notes": ["An element's sites are numbered in the order in which the structure lists them.", "Wavevectors q are in the reciprocal axes of the conventional cell.", "The values leave out spin–orbit coupling."], "caution": "Some of these results are doubtful; see the notes after them.", "structure": {"cell": {"a": 5.819, "b": 5.918, "c": 6.058, "alpha": 77.24, "beta": 77.13, "gamma": 89.79}, "sites": [["Sn", "2i", 0.2207, 0.4695, 0.2477], ["Sn", "2i", 0.2765, 0.0718, 0.7425], ["S", "2i", 0.2009, 0.9203, 0.1925], ["S", "2i", 0.3005, 0.5074, 0.804]], "relaxed_in": "r²SCAN+rVV10", "starting_structure": "a calculated one from the Alexandria database"}, "values": {"conductivity_W_per_m_K": null}, "ground_state": {"method": "r²SCAN+rVV10", "program": "dft", "energy_above_hull_meV_per_atom": 17, "magnetic_order": "none"}, "notes_on_the_results": {"notes": ["The conductivity isn't settled, since in displacements as large as thermal motion's at 600 K the cubic forces are 34.1% of the harmonic ones, and we trust force constants of the lattice at rest only up to 30%. The fitted force constants give no imaginary phonon.", "Its phonons' widths are on average 13.5% of their frequencies, where we trust this perturbation theory only up to 8%. Much of the heat would pass by tunnelling between modes, which this method overestimates in a crystal of weakly bound layers, chains or molecules. The solution itself came to 0.70 W/(m K), as a mean over directions. That and the figures below may be far off, and count as no values. In our tests, crystals that were too anharmonic mostly came out at 0.4 to 0.9 times their measured conductivities, but CuI at 4 times. The force constants were fitted to the forces in 178 randomly displaced supercells, with Born charges found by perturbation theory with r²SCAN.", "By direction, the solution came to 0.91 W/(m K) along a, 0.70 along b and 0.51 along c, and its principal values are 0.48, 0.70 and 0.92. The lowest lies 4° from the normal to a and b. The lowest isn't settled, since much of it is tunnelling between modes, which this method overestimates across weakly bound layers or chains.", "The heat capacity is 1.65 MJ/(m³ K). In displacements as large as classical thermal motion's, the cubic forces are 34% of the harmonic ones. The strongest bonds set that figure, which says little of a loosely held atom. Over all the modes, most of which carry little heat, the phonons' widths are on average 13.5% of their frequencies. Four-phonon collisions make 21% of the scattering of those that carry the heat.", "Half of the heat is carried by phonons below 36 cm⁻¹, and nine tenths below 181, in a spectrum that reaches 292. Half is carried by free paths of over 4.1 nm, in modes that hold 1.7% of the heat capacity. Half is carried by phonons that are faster than 1.7 km/s, and half by those that live longer than 2.5 ps. These medians follow whichever modes still carry the heat, so more scattering can raise them.", "By frequency, in steps of 25 cm⁻¹ from zero, the shares of the heat are 35, 28, 9, 6, 5, 2, 4, 6 and 2%, with 3% above 225. By branch, counted from the lowest at each wavevector, the first 6 carry 25, 21, 17, 1, 2 and 1%, and the other 18 together 32%.", "These are the 8 modes with the largest shares of the heat on this mesh of 1,331 wavevectors, each with its number of equivalent wavevectors, its frequency, speed and lifetime, and their joint share: branch 3 at q = (0, 1/11, 0), ×2, 17 cm⁻¹, 3.3 km/s, 13 ps, 1.8%; branch 3 at q = (0, 0, 1/11), ×2, 17 cm⁻¹, 3.1 km/s, 14 ps, 1.6%; branch 1 at q = (0, 0, 1/11), ×2, 9 cm⁻¹, 1.8 km/s, 39 ps, 1.5%; branch 2 at q = (1/11, 0, 0), ×2, 10 cm⁻¹, 1.9 km/s, 30 ps, 1.4%; branch 2 at q = (0, 1/11, 0), ×2, 10 cm⁻¹, 1.9 km/s, 28 ps, 1.3%; branch 3 at q = (0, 1/11, 1/11), ×2, 20 cm⁻¹, 2.9 km/s, 13 ps, 1.3%; branch 2 at q = (0, 1/11, 1/11), ×2, 13 cm⁻¹, 1.9 km/s, 27 ps, 1.2%; branch 1 at q = (0, 1/11, 0), ×2, 8 cm⁻¹, 1.6 km/s, 32 ps, 1.0%. The modes nearest Γ also stand for the longer waves that the mesh misses, so their shares, and those of the lowest frequencies, depend on the mesh. The four-phonon rates are sampled at random, so the lifetime and share of a mode that is scattered mostly that way can be far off.", "It would be 21% higher without four-phonon scattering, the same with one isotope of each element, and 3% lower by relaxation times, which treat every collision as resisting the flow. Tunnelling between modes gives 32% of it, or 0.22 W/(m K), which is left out of the shares of the heat above. Our own correction for the longest sound waves, which phono3py's mesh samples poorly, gives 7% of the conductivity. In grains of 100 nm, whose walls scatter every phonon, it is 0.65 W/(m K), or 93% as much. That includes 0.22 W/(m K) of tunnelling, which was calculated again with the walls' scattering added to the modes' widths. Of the heat in those grains, tunnelling aside, half is carried below 39 cm⁻¹ and nine tenths below 186, and the lowest three branches carry 59%. Tunnelling isn't calculated again for the mean values without four-phonon scattering and with one isotope of each element, but is held at 0.22 W/(m K).", "By the fitted force constants, the lowest optical mode at Γ is 44 cm⁻¹, moving the atoms mostly along a, with 98% of its kinetic energy on Sn (50% on Sn2 and 48% on Sn1); and the lowest mode of the waves that double the cell, at q = (0, 0, 1/2), is 29 cm⁻¹, with 88% of its kinetic energy on Sn (48% on Sn2 and 40% on Sn1) and 12% on S. Under 40 cm⁻¹ the fit can be off by tens of cm⁻¹, and can hide a weak instability. A mode can be low because its atoms are heavy, so these shares needn't show which atom is held most loosely.", "At 600 K its phonons are strongly damped. Heat then also shifts their frequencies, which is left out, and can change the value by a third or more.", "A separate calculation of its harmonic spectrum, by frozen waves, found no imaginary mode at its own wavevectors.", "The remaining notes are on the crystal's structure and ground state.", "The crystal lies 17 meV per atom above another structure of this formula, a measured one (COD 8104281) in space group Pnma.", "At its size, the gap in r²SCAN+rVV10 is typically 20 to 40% too narrow, by our tests, and can be under half the real one."]}, "run_times": {"this_property": ["Drawing of randomly displaced supercells: 1 s on 4 vCPUs (Intel Xeon).", "r²SCAN+rVV10 single point, 140 runs: from 5 s (32 atoms, 2×2×2 k-mesh) to 21 s (40 atoms, 6 k-points) on 16 vCPUs, summing to 23 min.", "r²SCAN+rVV10 single point, 42 runs: from 10 s (24 atoms, 2×2×2 k-mesh) to 25 s (24 atoms, 12 k-points) on 4 vCPUs, summing to 12 min.", "r²SCAN DFPT permittivity and Born charges with their ground state (8 atoms, 120 k-points, 432-point k-mesh for the density and further k-points of its own for the field's response): 2.3 min on 16 vCPUs (Intel Xeon).", "phono3py and FourPhonon, phonon Boltzmann transport with three-phonon scattering and randomly sampled four-phonon processes, after a fit of force constants to given forces (8 atoms, 1,331 three-phonon q-points): 5.0 min on 16 vCPUs (AMD EPYC).", "Together these used 8.8 vCPU-hours."]}}